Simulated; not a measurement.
{"material": "amorphous SiO₂/largely crystalline HfO₂ with an oxide layer of 50% Dy and 50% In, at 3.6×10¹⁴ cations/cm²", "family": "thinner and thicker dipole layers between amorphous silica and largely crystalline hafnia", "design": {"dopant": "Dy", "codopant": "In", "share": 50, "cations": 4}, "added_cations_1e14_per_cm2": {"Dy": 1.81, "In": 1.81}, "method": "Learned potentials made this structure. NEP89 quenched the two films, and PET-MAD relaxed them, and then, with every mass set to 25 u, melted the middle of the stack at 5000 K, held it at 3200 K for 4.5 ps, cooled it to 1400 K in 9 ps and then to 100 K, and relaxed it. r²SCAN in our DFT code at 500 eV (PAW, Γ point, dipole correction) then relaxed it for up to 12 steps, towards 0.12 eV/Å. Atoms tagged 0 stayed where the potentials put them, and those tagged 2 moved as one body. The undoped stacks' and crystalline oxides' values were calculated beforehand in our DFT code, with the same PAW files. A threshold shift is the vacuum step of a blank, which is the same stack with a layer of HfO₂, less this stack's. The learned potential is poor for open 4f shells, so it melted Y in place of Dy, and only the DFT relaxation tells the two apart. There Dy is trivalent, with its 4f electrons held in the core, so their levels are left out of the gap. The blank's layer has as many cations as this one. What HSE06 adds to the blank is taken from a blank with eight. No cell was tested for whether bonds still join the silica to the hafnia.", "check_against_measurements": "At this dose the method failed its check. With La, Al and Y, mean shifts from the blank were 0.165 V off, where predicting no shift gives 0.166, though the three came out in the measured order. From the stack with no layer, which wasn't the check's zero, they were 0.05 V off. The measured values were interpolated or scaled from other doses, and the other elements and quantities are unchecked at this one. Measured with Dy alone, in other stacks: about −0.25 V from a 1 nm cap, of which an unknown share reached the interface (Van Elshocht et al., Journal of Vacuum Science and Technology B 27, 209, 2009). No measured shift was compared for In.", "limits": "There is no silicon channel, gate metal or fixed charge, and the layer was put at the interface by hand. The potentials have no explicit long-range electrostatics. PET-MAD's energies favour large dipoles more than r²SCAN's do, so it probably exaggerates differences between layers. The slab's free faces can set its gap. The melt's height is fixed by an assumed volume for each oxide, which the added thickness mostly repeats.", "note": "This is one small glass. Its step scatters from glass to glass by 0.6 to 1.2 V, depending on the layer, so only the mean of many is a prediction. A state's shares are as our DFT code divides it among the atoms, and another division would give other shares.", "caution": "Some of these results are doubtful; see the notes after them.", "zero_of_the_shifts": "The blank only adds HfO₂ to HfO₂, which should shift nothing, yet its vacuum step lies 0.21 ± 0.05 V from that of the stack with no layer, for an unknown cause. So the zero of these shifts is unsure by about that much, and those from the blank were mostly more negative than the measured ones. This layer's mean shift is negative from the blank and positive from the stack with no layer, so the calculation doesn't show which way it moves a threshold.", "threshold_shift_of_all_cells_V": {"mean": -0.118, "standard_error": 0.064, "cells": 128, "mean_from_the_stack_with_no_layer": 0.095}, "r2SCAN": {"vacuum_step_hafnia_less_silica_eV": -1.618, "slab_gap_eV": 3.998, "highest_filled_state_shares": {"O": 0.95, "Si": 0.0, "Hf": 0.04, "Dy": 0.0, "In": 0.0}, "lowest_empty_state_shares": {"O": 0.57, "Si": 0.02, "Hf": 0.11, "Dy": 0.02, "In": 0.29}, "threshold_shift_V": -0.276, "largest_force_left_eV_per_angstrom": 0.1, "dopants": {"Dy": {"effective_coordination_number": 5.28, "oxygen_bond_angstrom": 2.241, "share_of_its_oxygens_on_Si": 0.0, "share_of_its_oxygens_on_Hf": 0.89}, "In": {"effective_coordination_number": 4.59, "oxygen_bond_angstrom": 2.137, "share_of_its_oxygens_on_Si": 0.3, "share_of_its_oxygens_on_Hf": 0.6}}, "Si_O_Si_bridges": 46, "oxygens_on_one_Si": 4, "O_O_bonds": 0}, "structure_from_the_learned_potentials": {"cell_angstrom": [10.5, 10.5, 28.0], "elements": "O O O Si O Si O Si O O O Si Si O Si O Si O O Si O O O Si Si O O O Si Si O Si O Si O Si O Si O Si O O Si O Si O O O O Si O O O O O O O O O O Si O Si O Si O O O O O Si O O O O O Hf O Hf Hf Hf Hf O O O O Hf O O Hf O O Hf O O Hf O O Hf O O O Hf O O O O Hf O Hf Hf O O O Hf O Hf O Hf O Hf O O Hf O O O O O O O O O O Hf Hf O Hf O Hf O O Hf O Dy O In O In O O Dy O O", "tags": "0001011001011100000101101101110001101010100110110100101011000011010100011111211122112121222222122211211121212212221112121112222121121121221221121111111111", "positions_angstrom": [[5.747, 2.725, 7.689], [1.735, 3.892, 5.72], [0.318, 4.396, 7.866], [6.212, 3.152, 9.179], [6.294, 5.914, 7.549], [3.482, 3.481, 10.5], [4.538, 10.064, 11.878], [0.259, 4.372, 6.239], [9.318, 0.576, 5.458], [0.65, 4.976, 13.181], [5.131, 6.697, 5.453], [10.224, 8.796, 11.619], [1.088, 4.834, 9.228], [0.518, 2.422, 12.186], [8.843, 1.992, 6.118], [10.344, 5.91, 5.836], [7.461, 5.685, 8.651], [9.013, 8.357, 6.098], [1.593, 8.544, 7.822], [5.858, 9.274, 11.352], [6.5, 4.325, 5.498], [5.653, 8.961, 9.775], [10.234, 10.349, 12.278], [5.953, 2.95, 6.1], [1.619, 7.999, 9.339], [6.311, 7.883, 12.05], [3.918, 0.04, 8.685], [0.308, 4.418, 10.586], [1.044, 3.988, 12.006], [4.245, 8.959, 9.005], [9.634, 3.344, 5.629], [9.035, 6.769, 6.3], [1.346, 0.962, 8.491], [4.244, 1.157, 12.166], [3.636, 1.879, 10.818], [6.416, 5.857, 5.919], [0.589, 8.813, 10.266], [2.049, 9.017, 6.34], [6.77, 1.889, 10.012], [10.226, 0.905, 8.522], [7.284, 6.39, 10.093], [4.352, 7.884, 7.792], [3.193, 3.701, 6.448], [1.308, 6.43, 9.27], [7.658, 7.107, 11.504], [0.735, 9.336, 5.482], [3.082, 8.328, 9.95], [2.686, 4.034, 11.823], [9.304, 1.963, 7.688], [7.03, 1.394, 11.515], [8.743, 6.346, 7.873], [9.842, 10.011, 7.795], [3.296, 1.377, 13.412], [4.4, 3.028, 5.535], [8.785, 8.241, 11.18], [3.531, 5.275, 6.929], [5.005, 3.888, 10.02], [2.523, 4.082, 9.334], [7.236, 1.981, 5.783], [2.794, 10.474, 6.447], [9.833, 9.723, 6.195], [7.792, 6.409, 5.345], [9.932, 1.359, 11.666], [8.443, 1.848, 12.21], [3.943, 6.858, 6.555], [9.818, 1.126, 10.073], [7.516, 4.09, 8.968], [0.321, 7.97, 12.873], [2.828, 7.73, 5.742], [3.059, 2.506, 7.57], [2.815, 0.906, 7.8], [7.11, 10.288, 11.534], [0.548, 8.335, 17.231], [4.234, 10.304, 17.404], [7.31, 4.903, 17.026], [9.487, 0.146, 18.304], [0.476, 5.555, 22.225], [3.347, 2.326, 16.832], [9.29, 4.121, 16.959], [0.42, 1.496, 18.559], [2.227, 8.219, 21.12], [7.474, 5.556, 22.225], [5.679, 5.266, 18.846], [2.122, 9.928, 15.465], [7.476, 6.808, 20.641], [7.24, 10.314, 17.219], [9.225, 8.219, 21.123], [5.711, 2.312, 18.678], [7.473, 4.084, 20.837], [5.722, 2.968, 21.127], [0.474, 9.334, 20.837], [9.223, 4.408, 22.652], [7.476, 0.303, 22.231], [7.473, 1.557, 20.649], [7.989, 2.396, 16.863], [0.475, 0.302, 22.231], [5.729, 9.656, 22.652], [2.225, 4.406, 22.654], [2.142, 4.06, 17.348], [2.211, 2.765, 19.031], [7.478, 9.336, 20.834], [9.155, 7.941, 18.944], [7.401, 6.426, 18.525], [5.769, 1.82, 12.452], [5.72, 1.6, 22.603], [9.256, 10.317, 15.393], [2.223, 6.848, 22.592], [4.041, 6.445, 18.551], [5.725, 6.851, 22.595], [3.974, 5.555, 22.223], [9.704, 6.099, 13.997], [3.971, 4.082, 20.835], [9.223, 9.654, 22.655], [9.226, 1.598, 22.603], [2.436, 9.103, 17.308], [3.995, 4.873, 16.96], [0.473, 6.678, 18.495], [2.222, 1.596, 22.606], [9.052, 8.935, 16.97], [5.722, 4.41, 22.649], [3.744, 1.354, 18.536], [5.707, 7.862, 18.921], [7.512, 7.618, 16.873], [2.223, 2.965, 21.13], [0.474, 6.807, 20.64], [3.975, 6.808, 20.64], [2.227, 9.653, 22.65], [2.218, 5.43, 18.82], [9.227, 6.849, 22.597], [2.3, 7.932, 19.039], [9.27, 5.45, 18.555], [0.474, 1.555, 20.648], [9.136, 4.602, 15.088], [5.671, 2.503, 15.56], [9.223, 2.967, 21.129], [5.703, 3.759, 17.111], [3.972, 1.556, 20.648], [5.728, 8.219, 21.121], [0.65, 5.35, 16.851], [3.977, 0.303, 22.23], [3.979, 9.335, 20.836], [9.234, 2.677, 19.057], [7.749, 1.292, 18.49], [0.475, 4.082, 20.838], [7.339, 1.067, 15.156], [9.673, 7.688, 15.241], [0.388, 9.346, 14.498], [0.465, 2.766, 17.012], [4.002, 1.0, 15.261], [5.661, 10.214, 14.957], [3.806, 7.651, 16.895], [5.695, 8.81, 16.644], [2.001, 0.212, 18.538], [8.246, 6.165, 12.656]]}, "structure_after_r2SCAN": {"cell_angstrom": [10.5, 10.5, 28.0], "elements": "O O O Si O Si O Si O O O Si Si O Si O Si O O Si O O O Si Si O O O Si Si O Si O Si O Si O Si O Si O O Si O Si O O O O Si O O O O O O O O O O Si O Si O Si O O O O O Si O O O O O Hf O Hf Hf Hf Hf O O O O Hf O O Hf O O Hf O O Hf O O Hf O O O Hf O O O O Hf O Hf Hf O O O Hf O Hf O Hf O Hf O O Hf O O O O O O O O O O Hf Hf O Hf O Hf O O Hf O Dy O In O In O O Dy O O", "tags": "0001011001011100000101101101110001101010100110110100101011000011010100011111211122112121222222122211211121212212221112121112222121121121221221121111111111", "positions_angstrom": [[5.747, 2.725, 7.689], [1.735, 3.892, 5.72], [0.318, 4.396, 7.866], [6.2, 3.162, 9.181], [6.294, 5.914, 7.549], [3.471, 3.498, 10.492], [4.49, 10.059, 11.829], [0.259, 4.372, 6.239], [9.318, 0.576, 5.458], [0.55, 4.855, 13.188], [5.131, 6.697, 5.453], [10.152, 8.744, 11.593], [1.076, 4.835, 9.23], [0.503, 2.35, 12.152], [8.843, 1.992, 6.118], [10.344, 5.91, 5.836], [7.461, 5.685, 8.651], [9.013, 8.357, 6.098], [1.593, 8.544, 7.822], [5.821, 9.274, 11.336], [6.5, 4.325, 5.498], [5.651, 8.973, 9.757], [10.129, 10.291, 12.269], [5.953, 2.95, 6.1], [1.605, 7.997, 9.34], [6.256, 7.878, 12.028], [3.918, 0.04, 8.685], [0.292, 4.38, 10.573], [1.009, 3.918, 11.989], [4.236, 8.959, 8.999], [9.634, 3.344, 5.629], [9.035, 6.769, 6.3], [1.346, 0.962, 8.491], [4.182, 1.143, 12.133], [3.628, 1.892, 10.778], [6.416, 5.857, 5.919], [0.562, 8.793, 10.271], [2.049, 9.017, 6.34], [6.717, 1.886, 10.022], [10.226, 0.905, 8.522], [7.199, 6.4, 10.058], [4.352, 7.884, 7.792], [3.193, 3.701, 6.448], [1.275, 6.432, 9.282], [7.584, 7.087, 11.468], [0.735, 9.336, 5.482], [3.071, 8.324, 9.943], [2.651, 4.017, 11.818], [9.304, 1.963, 7.688], [6.984, 1.396, 11.525], [8.743, 6.346, 7.873], [9.842, 10.011, 7.795], [3.169, 1.326, 13.328], [4.4, 3.028, 5.535], [8.71, 8.214, 11.132], [3.531, 5.275, 6.929], [4.996, 3.907, 10.017], [2.524, 4.109, 9.327], [7.236, 1.981, 5.783], [2.794, 10.474, 6.447], [9.833, 9.723, 6.195], [7.792, 6.409, 5.345], [9.883, 1.311, 11.655], [8.41, 1.854, 12.169], [3.943, 6.858, 6.555], [9.795, 1.082, 10.063], [7.516, 4.09, 8.968], [0.195, 7.872, 12.836], [2.828, 7.73, 5.742], [3.059, 2.506, 7.57], [2.815, 0.906, 7.8], [7.068, 10.288, 11.568], [0.215, 8.035, 17.166], [3.917, 9.942, 17.414], [6.959, 4.582, 16.922], [9.129, -0.18, 18.227], [0.117, 5.169, 22.141], [2.97, 1.977, 16.753], [8.937, 3.816, 16.82], [0.061, 1.171, 18.475], [1.868, 7.834, 21.036], [7.116, 5.17, 22.141], [5.334, 4.92, 18.761], [1.852, 9.705, 15.429], [7.117, 6.422, 20.557], [6.888, 10.0, 17.123], [8.866, 7.833, 21.039], [5.362, 1.987, 18.614], [7.114, 3.698, 20.753], [5.363, 2.582, 21.043], [0.115, 8.948, 20.753], [8.864, 4.022, 22.568], [7.117, -0.083, 22.147], [7.114, 1.171, 20.565], [7.663, 2.075, 16.766], [0.116, -0.084, 22.147], [5.37, 9.27, 22.568], [1.866, 4.02, 22.57], [1.781, 3.727, 17.256], [1.842, 2.428, 18.945], [7.119, 8.951, 20.75], [8.806, 7.585, 18.855], [7.056, 6.092, 18.431], [5.713, 1.782, 12.478], [5.361, 1.214, 22.519], [8.933, 10.065, 15.358], [1.864, 6.462, 22.508], [3.684, 6.094, 18.463], [5.366, 6.465, 22.51], [3.615, 5.17, 22.139], [9.508, 5.873, 13.966], [3.612, 3.696, 20.75], [8.864, 9.268, 22.571], [8.867, 1.212, 22.519], [2.107, 8.779, 17.259], [3.636, 4.535, 16.893], [0.128, 6.34, 18.398], [1.863, 1.21, 22.521], [8.706, 8.636, 16.907], [5.363, 4.024, 22.565], [3.386, 1.019, 18.456], [5.356, 7.507, 18.832], [7.18, 7.308, 16.795], [1.864, 2.579, 21.046], [0.116, 6.421, 20.555], [3.616, 6.422, 20.555], [1.868, 9.268, 22.566], [1.85, 5.079, 18.733], [8.868, 6.463, 22.513], [1.961, 7.574, 18.953], [8.929, 5.108, 18.435], [0.116, 1.17, 20.564], [8.81, 4.365, 14.959], [5.32, 2.145, 15.55], [8.864, 2.582, 21.044], [5.352, 3.442, 17.048], [3.613, 1.171, 20.563], [5.369, 7.834, 21.036], [0.31, 5.055, 16.731], [3.618, -0.083, 22.146], [3.62, 8.95, 20.752], [8.878, 2.329, 18.977], [7.394, 0.98, 18.395], [0.116, 3.696, 20.753], [6.975, 0.728, 15.095], [9.368, 7.464, 15.156], [0.085, 9.158, 14.488], [0.098, 2.452, 16.924], [3.641, 0.677, 15.181], [5.29, 9.884, 14.891], [3.456, 7.316, 16.817], [5.34, 8.47, 16.565], [1.639, -0.116, 18.458], [8.139, 6.071, 12.566]]}, "notes_on_the_results": {"known_limit": "Where our DFT code holds a lanthanide's 4f shell in the core, it uses pslibrary's PAW files with an added f projector. That projector was set by agreement with VASP, so a repeat in VASP isn't wholly independent. "}, "run_times": ["melt and quench of 2 cells with the learned potential PET-MAD, 64 runs (154 atoms): 1,740 to 5,097 s each on 4 vCPUs (AMD EPYC, Intel Xeon).", "r²SCAN relaxation in our DFT code, 128 runs (154 atoms): 79 to 1,364 s each on 16 vCPUs (AMD EPYC, Intel Xeon).", "HSE06 single point in our DFT code, 4 runs (154 atoms): 399 to 471 s each on 16 vCPUs (AMD EPYC)."]}